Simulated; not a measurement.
{"formula": "Ce2PuSb2N2", "space_group": "C2/m", "property": "effective masses", "method": {"name": "r²SCAN without spin–orbit coupling or phonons, as the bare bands' conductivity masses, averaged over each edge's carriers at 300 K", "program": "The DFT code and BoltzTraP2 26.3.1", "known_error": "We have no test on magnets or on bands as narrow as its electrons', whose masses depend strongly on the functional, and whose real carriers often hop as small polarons."}, "notes": ["A carrier's mass is the harmonic mean over directions.", "The distance to the next band is the least at one k-point, among the states within 0.1 eV of the edge.", "The moments are held in their order, which a real crystal may have lost at 300 K. Another order, even of nearly the same energy, can halve or double a heavy mass.", "In reality an actinide's 5f bands are much changed by spin–orbit coupling and by correlation, which are left out, so the figures for any edge that is made of them are only a rough guide.", "The remaining notes are on the crystal's structure and ground state.", "r²SCAN leaves the 4f electron of trivalent Ce at the Fermi level, which can make an insulator a metal. A partly filled 4f shell has several states in r²SCAN, and a calculation can end in one that is up to 0.1 eV per atom above the lowest.", "A partly filled 5f shell has several states in r²SCAN, and a calculation can end in one that is up to 0.1 eV per atom above the lowest, with another gap and another ranking of the magnetic orders.", "r²SCAN puts the filled 5f levels of plutonium too high and the empty ones too low, so the real gap may be much wider than r²SCAN's.", "r²SCAN can choose the wrong magnetic order, or give one to a crystal that really has none."], "caution": "Some of these results are doubtful; see the notes after them.", "structure": {"cell": {"a": 12.482, "b": 4.068, "c": 7.3, "beta": 119.51}, "sites": [["Ce", "4i", 0.2035, 0, 0.7718], ["Pu", "2a", 0, 0, 0], ["Sb", "4i", 0.4427, 0, 0.6464], ["N", "4i", 0.1998, 0, 0.0794]], "relaxed_in": "r²SCAN", "starting_structure": "a calculated one from the Alexandria database"}, "values": {"electron_mass_mₑ": 8.9, "electron_masses_by_direction_mₑ": {"along b": 5.4, "at 16° from c": 8.6, "at 16° from the normal to the bc plane": 27}, "electron_density_of_states_mass_mₑ": 13, "effective_density_of_conduction_states_at_300_K_per_cm3": 1.2e+21, "distance_to_the_next_conduction_band_of_its_spin_eV": 0.0, "hole_mass_mₑ": 2.6, "hole_masses_by_direction_mₑ": {"at 6° from c": 1.5, "along b": 2.2, "at 6° from the normal to the bc plane": 19}, "hole_density_of_states_mass_mₑ": 6.7, "effective_density_of_valence_states_at_300_K_per_cm3": 4.3e+20, "distance_to_the_next_valence_band_of_its_spin_eV": 0.01}, "ground_state": {"method": "r²SCAN", "program": "dft", "energy_above_hull_meV_per_atom": 16, "magnetic_order": "antiferromagnetic"}, "notes_on_the_results": {"notes": ["HSE06 leaves no gap, so the real crystal may be a semimetal without these band edges.", "The conduction band may be cerium's 4f, which r²SCAN misplaces.", "The magnetic cell is twice as large as the crystal's primitive cell. That folds the bands, so the next band can be the same one, brought from another wavevector.", "The remaining notes are on the crystal's structure and ground state.", "The ground state's moments on plutonium are the spins alone, without the orbital moments that spin–orbit coupling brings. The real moments on plutonium, and their order, may be quite different, or they may vanish."]}, "run_times": {"this_property": ["r²SCAN single point with band energies, 7 runs (14 atoms, 144 k-points, spin-polarised): from 73 s (bands at 53 k-points) to 3.2 min (bands at 320 k-points) on 16 vCPUs (Intel Xeon), summing to 14 min.", "BoltzTraP2, band interpolation and Boltzmann transport (14 atoms, 40 bands, 650 irreducible k-points): 60 s on 4 vCPUs (AMD EPYC).", "Together these used 3.9 vCPU-hours."]}}